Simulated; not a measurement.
{"material": "amorphous Ti₀.₆Be₀.₄O₁.₆ on GaN", "family": "amorphous insulators on GaN and silicon carbide", "design": {"channel": "GaN", "host": "Ti", "guest": "Be", "share": 0.4, "nitrogen": 0}, "what": "one cell of amorphous Ti₀.₆Be₀.₄O₁.₆", "formula": "Be18Ti27O72", "method": "Quenched from the melt with the learned potential PET-MAD, which also gave the vibrations, and relaxed with its cell in r²SCAN (our DFT code). The gap with vibrations is from one snapshot, so its difference from the gap at rest is noisy. A gap is at Γ. It passes over one filled level for every 20 anions, and up to as many empty ones that are spread over fewer than ten atoms. The optical permittivity is from r²SCAN in VASP.", "check_against_measurements": {"summary": "Barriers for holes were compared with 18 photoemission values from three groups, mostly of simple oxides on GaN. A change of insulator within one group's values was 0.63 eV off, against 1.03 eV for predicting no change, but among the metal oxides alone it was hardly better than predicting no change. Barriers for electrons failed the same check (1.6 eV off, no better than no change), and oxynitrides, the interface's own dipole and the other properties are unchecked.", "properties": {"barrier for holes": {"bar": "missed, with an error in a change of 0.63 eV, where 0.5 was allowed and predicting no change gives 1.03", "least_change_taken_as_resolved": "0.65 eV"}}, "failed": {"barrier for electrons": "an error in a change of 1.63 eV, against a bar of 0.50 and 1.60 for predicting no change"}}, "known_limit": "Against 12 measured cases on GaN and SiC, ten of this method's conduction edges were within about 0.8 eV, as often high as low. MgO's was about 3 eV too low, and that of an oxide of Al and Ti 1.5 eV too high. So a change in the barrier for electrons between insulators was no better than predicting none.", "caveats": ["By our own rule, a cell is partly crystallised if its cations' strongest Bragg peak is over half a perfect crystal's. Glassy ones have 0.15 to 0.4 of it, and some lie between.", "The hybrid's gaps of these glasses can miss those of real films by about 2 eV either way. Silica's is 9.9 eV against a measured 8.9 (Afanas'ev and Stesmans, 2000), and MgO's barriers on GaN are 2.3 eV for holes and 0.1 for electrons, against a measured 1.2 and 2.8 (Supardan and colleagues, 2019)."], "quench_ps": 14.7, "partly_crystallised": false, "density_g_cm3": 3.274, "optical_permittivity_zz": 4.317, "gap_ev": {"r2scan": 3.198, "hse06": 4.399, "dielectric_dependent_pbe0": 4.988, "dielectric_dependent_pbe0_with_vibrations": 4.85}, "cations": {"Be": {"anions_around": 3.556, "median_bond_angstrom": 1.6}, "Ti": {"anions_around": 5.63, "median_bond_angstrom": 1.94}}, "largest_force_left_ev_angstrom": 0.036, "structure_from_learned_potential": {"lattice_angstrom": [[11.032, 0.0, 0.0], [0.0, 11.032, 0.0], [0.0, 0.0, 11.032]], "sites_fractional": [["O", 0.5256, 0.4697, 0.0765], ["O", 0.1728, 0.1365, 0.8144], ["O", 0.1596, 0.7637, 0.599], ["O", 0.429, 0.9713, 0.856], ["Be", 0.8995, 0.8458, 0.1975], ["O", 0.79, 0.8989, 0.8689], ["O", 0.4347, 0.9268, 0.5016], ["Be", 0.9189, 0.1121, 0.583], ["Ti", 0.2877, 0.9116, 0.1627], ["Be", 0.8903, 0.0982, 0.1138], ["O", 0.2618, 0.001, 0.6356], ["Be", 0.1532, 0.0698, 0.6953], ["Ti", 0.9661, 0.4576, 0.8355], ["O", 0.1816, 0.271, 0.9824], ["Be", 0.5382, 0.0075, 0.4584], ["O", 0.1435, 0.6088, 0.3496], ["Be", 0.238, 0.5693, 0.4562], ["Ti", 0.7536, 0.6605, 0.1994], ["Ti", 0.9084, 0.4784, 0.5292], ["Be", 0.1092, 0.1354, 0.206], ["O", 0.1257, 0.4958, 0.8208], ["O", 0.7012, 0.2761, 0.7068], ["O", 0.1324, 0.6177, 0.0552], ["O", 0.591, 0.7318, 0.1559], ["Ti", 0.0155, 0.7127, 0.6512], ["Ti", 0.0537, 0.1796, 0.9411], ["O", 0.2528, 0.8786, 0.9971], ["O", 0.4703, 0.3723, 0.5906], ["O", 0.6278, 0.1196, 0.867], ["O", 0.9941, 0.404, 0.6454], ["O", 0.4289, 0.2309, 0.9863], ["Be", 0.8427, 0.767, 0.8967], ["O", 0.9479, 0.2844, 0.8565], ["Ti", 0.2966, 0.8304, 0.5318], ["Ti", 0.396, 0.3696, 0.0765], ["O", 0.4086, 0.1715, 0.7429], ["Ti", 0.1731, 0.0914, 0.4623], ["Ti", 0.2003, 0.6468, 0.2101], ["O", 0.6108, 0.927, 0.7047], ["O", 0.4452, 0.3271, 0.2458], ["O", 0.7606, 0.8484, 0.2419], ["O", 0.7418, 0.5219, 0.1066], ["O", 0.7788, 0.4383, 0.8548], ["O", 0.8398, 0.1212, 0.4637], ["O", 0.9813, 0.7588, 0.9423], ["Be", 0.662, 0.3996, 0.1008], ["Ti", 0.3643, 0.8, 0.8783], ["O", 0.7543, 0.6213, 0.3551], ["O", 0.734, 0.7332, 0.6801], ["O", 0.3821, 0.6651, 0.9898], ["O", 0.3126, 0.5045, 0.17], ["O", 0.3944, 0.8067, 0.6935], ["Ti", 0.5991, 0.9072, 0.1978], ["Ti", 0.5972, 0.9528, 0.8858], ["Ti", 0.554, 0.7475, 0.6981], ["O", 0.6386, 0.2764, 0.4261], ["Ti", 0.0707, 0.8789, 0.0094], ["O", 0.6884, 0.3244, 0.2227], ["O", 0.8442, 0.1223, 0.9718], ["O", 0.9244, 0.9413, 0.09], ["O", 0.7576, 0.5176, 0.5845], ["Be", 0.8785, 0.9883, 0.9444], ["Be", 0.3918, 0.453, 0.296], ["O", 0.8401, 0.0701, 0.6909], ["Be", 0.7976, 0.5358, 0.9757], ["O", 0.2396, 0.335, 0.7073], ["O", 0.8199, 0.1124, 0.2402], ["O", 0.4912, 0.5662, 0.3086], ["O", 0.5417, 0.104, 0.5636], ["O", 0.2363, 0.7039, 0.8271], ["O", 0.6291, 0.9977, 0.3503], ["O", 0.5687, 0.5874, 0.7406], ["O", 0.8882, 0.3708, 0.4004], ["O", 0.627, 0.9662, 0.0522], ["Ti", 0.8087, 0.9835, 0.366], ["Ti", 0.4614, 0.6242, 0.1479], ["Ti", 0.2949, 0.2561, 0.8443], ["Ti", 0.589, 0.2611, 0.5907], ["O", 0.3435, 0.6839, 0.4672], ["O", 0.1985, 0.9224, 0.4048], ["Be", 0.1414, 0.4392, 0.6842], ["Ti", 0.7657, 0.2449, 0.8656], ["O", 0.1299, 0.8215, 0.1936], ["Be", 0.9892, 0.6425, 0.0407], ["O", 0.2839, 0.2098, 0.4855], ["Be", 0.5724, 0.3115, 0.2998], ["O", 0.0591, 0.1005, 0.5911], ["O", 0.3324, 0.4302, 0.9232], ["O", 0.7597, 0.6575, 0.9088], ["Be", 0.562, 0.2073, 0.9559], ["Ti", 0.7905, 0.2532, 0.3418], ["O", 0.6656, 0.2982, 0.9905], ["Be", 0.4741, 0.6458, 0.4265], ["O", 0.2118, 0.05, 0.1678], ["O", 0.9558, 0.9052, 0.325], ["Ti", 0.3109, 0.3618, 0.5476], ["O", 0.343, 0.7357, 0.2129], ["O", 0.0288, 0.9966, 0.9073], ["O", 0.7791, 0.8718, 0.5051], ["O", 0.9411, 0.5207, 0.9863], ["Ti", 0.4276, 0.021, 0.6795], ["O", 0.5777, 0.7, 0.5107], ["O", 0.947, 0.8509, 0.6872], ["O", 0.923, 0.6001, 0.748], ["Ti", 0.7309, 0.5706, 0.7566], ["O", 0.3139, 0.452, 0.4082], ["Ti", 0.7456, 0.699, 0.5034], ["Be", 0.0916, 0.8797, 0.3209], ["O", 0.0883, 0.1469, 0.3424], ["O", 0.9107, 0.7013, 0.1549], ["O", 0.9363, 0.6503, 0.5139], ["Ti", 0.7911, 0.9193, 0.6835], ["O", 0.5413, 0.7819, 0.8696], ["O", 0.1959, 0.5048, 0.5756], ["O", 0.4403, 0.9471, 0.2084], ["O", 0.0156, 0.1666, 0.1094], ["Ti", 0.2415, 0.5745, 0.9289]]}, "structure_after_r2scan": {"lattice_angstrom": [[11.087, 0.033, -0.222], [0.033, 10.936, -0.283], [-0.222, -0.283, 10.916]], "sites_fractional": [["O", 0.511, 0.4647, 0.0887], ["O", 0.1755, 0.164, 0.8136], ["O", 0.1372, 0.7985, 0.5835], ["O", 0.4303, 0.975, 0.8537], ["Be", 0.898, 0.8581, 0.1903], ["O", 0.7885, 0.9041, 0.8743], ["O", 0.4304, 0.9263, 0.5056], ["Be", 0.9255, 0.1151, 0.5876], ["Ti", 0.2854, 0.9032, 0.1818], ["Be", 0.8868, 0.109, 0.1173], ["O", 0.2656, 0.0024, 0.6444], ["Be", 0.1585, 0.0782, 0.6979], ["Ti", 0.9679, 0.4464, 0.8323], ["O", 0.2098, 0.2804, 0.016], ["Be", 0.5349, 0.0022, 0.4637], ["O", 0.1326, 0.5992, 0.3456], ["Be", 0.2122, 0.5646, 0.4638], ["Ti", 0.7517, 0.6736, 0.184], ["Ti", 0.9355, 0.4708, 0.5418], ["Be", 0.0993, 0.1337, 0.2096], ["O", 0.1271, 0.4831, 0.8205], ["O", 0.7321, 0.2595, 0.702], ["O", 0.1375, 0.6141, 0.0494], ["O", 0.5785, 0.7347, 0.1645], ["Ti", 0.0238, 0.7001, 0.6353], ["Ti", 0.0741, 0.1953, 0.9612], ["O", 0.2625, 0.8727, 0.0077], ["O", 0.5016, 0.3588, 0.5917], ["O", 0.6229, 0.1188, 0.8572], ["O", 0.0003, 0.3642, 0.6474], ["O", 0.4306, 0.2304, 0.9809], ["Be", 0.8737, 0.7752, 0.8647], ["O", 0.9545, 0.2804, 0.8774], ["Ti", 0.2929, 0.8322, 0.5417], ["Ti", 0.3735, 0.3552, 0.0863], ["O", 0.4049, 0.183, 0.7386], ["Ti", 0.1782, 0.0876, 0.4624], ["Ti", 0.1939, 0.6438, 0.2126], ["O", 0.6109, 0.9175, 0.7053], ["O", 0.4349, 0.323, 0.251], ["O", 0.7588, 0.8611, 0.2287], ["O", 0.732, 0.5348, 0.0833], ["O", 0.7824, 0.4366, 0.8481], ["O", 0.8384, 0.1268, 0.47], ["O", 0.9998, 0.7723, 0.9484], ["Be", 0.6532, 0.412, 0.0938], ["Ti", 0.3706, 0.8021, 0.881], ["O", 0.7408, 0.6248, 0.3347], ["O", 0.7292, 0.7266, 0.6708], ["O", 0.3835, 0.6637, 0.9986], ["O", 0.3009, 0.4981, 0.1788], ["O", 0.3936, 0.8055, 0.6921], ["Ti", 0.5918, 0.9105, 0.2002], ["Ti", 0.6075, 0.9507, 0.8901], ["Ti", 0.5555, 0.7401, 0.69], ["O", 0.6398, 0.2655, 0.4104], ["Ti", 0.0829, 0.9032, 0.0196], ["O", 0.6844, 0.3433, 0.2195], ["O", 0.8283, 0.1258, 0.9799], ["O", 0.9264, 0.9566, 0.0918], ["O", 0.7574, 0.5122, 0.5649], ["Be", 0.878, 0.9953, 0.9509], ["Be", 0.374, 0.4508, 0.3092], ["O", 0.8598, 0.0526, 0.6899], ["Be", 0.8039, 0.5436, 0.9628], ["O", 0.2535, 0.356, 0.6811], ["O", 0.8167, 0.1213, 0.2403], ["O", 0.473, 0.5595, 0.3217], ["O", 0.5527, 0.0992, 0.5736], ["O", 0.2469, 0.6969, 0.8176], ["O", 0.6256, 0.9912, 0.359], ["O", 0.5733, 0.5832, 0.7376], ["O", 0.8979, 0.3736, 0.4037], ["O", 0.6151, 0.9769, 0.0582], ["Ti", 0.8063, 0.9792, 0.38], ["Ti", 0.4569, 0.6159, 0.155], ["Ti", 0.3068, 0.2691, 0.8399], ["Ti", 0.6216, 0.2484, 0.579], ["O", 0.3244, 0.6748, 0.4824], ["O", 0.2049, 0.925, 0.3918], ["Be", 0.1342, 0.4359, 0.6759], ["Ti", 0.7674, 0.243, 0.8718], ["O", 0.122, 0.8109, 0.1945], ["Be", 0.9951, 0.6555, 0.0352], ["O", 0.3134, 0.1818, 0.4783], ["Be", 0.5713, 0.3174, 0.2923], ["O", 0.0663, 0.1009, 0.5897], ["O", 0.3385, 0.4311, 0.9179], ["O", 0.7841, 0.6644, 0.8861], ["Be", 0.5613, 0.2114, 0.9457], ["Ti", 0.7905, 0.2612, 0.3326], ["O", 0.6589, 0.3089, 0.9812], ["Be", 0.4551, 0.6434, 0.4365], ["O", 0.1732, 0.0279, 0.1523], ["O", 0.9549, 0.9114, 0.3279], ["Ti", 0.3444, 0.3319, 0.5475], ["O", 0.3365, 0.7367, 0.2263], ["O", 0.0358, 0.0188, 0.9159], ["O", 0.7852, 0.8728, 0.5067], ["O", 0.9458, 0.5289, 0.9791], ["Ti", 0.4354, 0.0197, 0.6851], ["O", 0.5661, 0.6951, 0.5126], ["O", 0.9327, 0.8097, 0.7284], ["O", 0.9259, 0.569, 0.7178], ["Ti", 0.7369, 0.5658, 0.7455], ["O", 0.2987, 0.442, 0.4329], ["Ti", 0.7411, 0.6681, 0.4975], ["Be", 0.087, 0.8762, 0.3195], ["O", 0.0984, 0.1577, 0.3464], ["O", 0.9075, 0.7112, 0.1464], ["O", 0.9211, 0.658, 0.5064], ["Ti", 0.7937, 0.9083, 0.6838], ["O", 0.5409, 0.7835, 0.8764], ["O", 0.1166, 0.5409, 0.5766], ["O", 0.432, 0.9603, 0.2149], ["O", 0.0099, 0.1886, 0.1168], ["Ti", 0.2457, 0.5762, 0.925]]}, "run_times": ["r²SCAN and HSE06 on the channel's crystal in our DFT code (4 atoms): 11 s on 16 vCPUs (Intel Xeon).", "melt, quench and vibrations of the glass with PET-MAD, 6 runs (117 atoms): 2,431 to 4,009 s each on 4 vCPUs (AMD EPYC).", "r²SCAN relaxation of the glass in our DFT code, 6 runs (117 atoms): 171 to 417 s each on 16 vCPUs (AMD EPYC).", "levels of the glass in our DFT code, once with HSE06 and twice with dielectric-dependent PBE0, 6 runs (117 atoms): 434 to 1,098 s each on 16 vCPUs (AMD EPYC, Intel Xeon).", "melt and quench of the insulator on the channel with PET-MAD, 10 runs (294 atoms): 985 to 2,356 s each on 16 vCPUs (AMD EPYC, Intel Xeon).", "r²SCAN relaxation of the stack in our DFT code, 10 runs (384 atoms): 344 to 1,113 s each on 16 vCPUs (Intel Xeon)."]}